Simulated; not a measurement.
{"material": "amorphous SiO₂/largely crystalline HfO₂ with an oxide layer of 75% Ta and 25% Zr", "family": "dipole layers between amorphous silica and largely crystalline hafnia", "design": {"dopant": "Zr", "codopant": "Ta", "share": 75}, "added_cations_1e14_per_cm2": {"Ta": 5.44, "Zr": 1.81}, "method": "Learned potentials made this structure. NEP89 quenched the two films, and PET-MAD relaxed them, and then, with every mass set to 25 u, melted the middle of the stack at 5000 K, held it at 3200 K for 4.5 ps, cooled it to 1400 K in 9 ps and then to 100 K, and relaxed it. r²SCAN at 500 eV (PAW, Γ point, dipole correction) then relaxed it for up to 12 steps, towards 0.12 eV/Å. Atoms tagged 0 stayed where the potentials put them, and those tagged 2 moved as one body. The undoped stacks' and crystalline oxides' values were calculated beforehand in the DFT code, with the same PAW files. A threshold shift is the vacuum step of a blank, which is the same stack with a layer of HfO₂, less this stack's.", "check_against_measurements": "This method missed its check: for six elements, differences between mean shifts were 0.32 V off, where 0.25 was allowed and predicting no change gives 0.44. That supports a large change's direction, and not its size. The other quantities are unchecked. No measured shift was compared for Zr.", "limits": "There is no silicon channel, gate metal or fixed charge, and the layer was put at the interface by hand. The potentials have no explicit long-range electrostatics. PET-MAD's energies favour large dipoles more than r²SCAN's do, so it probably exaggerates differences between layers. The slab's free faces can set its gap. The melt's height is fixed by an assumed volume for each oxide, which the added thickness mostly repeats.", "note": "This is one small glass. Its step scatters from glass to glass by 0.6 to 1.2 V, depending on the layer, so only the mean of many is a prediction. A state's shares are as the DFT code divides it among the atoms, and another division would give other shares.", "zero_of_the_shifts": "The blank only adds HfO₂ to HfO₂, which should shift nothing, yet its vacuum step lies 0.26 ± 0.05 V from that of the stack with no layer, for an unknown cause. So the zero of these shifts is unsure by about that much, and those from the blank were mostly more negative than the measured ones. This layer's mean shift is negative from the blank and positive from the stack with no layer, so the calculation doesn't show which way it moves a threshold.", "threshold_shift_of_all_cells_V": {"mean": -0.092, "standard_error": 0.071, "cells": 126, "mean_from_the_stack_with_no_layer": 0.18}, "r2SCAN": {"vacuum_step_hafnia_less_silica_eV": 0.084, "slab_gap_eV": 3.238, "highest_filled_state_shares": {"O": 0.95, "Si": 0.0, "Hf": 0.05, "Zr": 0.0, "Ta": 0.0}, "lowest_empty_state_shares": {"O": 0.32, "Si": 0.0, "Hf": 0.04, "Zr": 0.01, "Ta": 0.62}, "threshold_shift_V": -1.691, "largest_force_left_eV_per_angstrom": 0.085, "dopants": {"Ta": {"effective_coordination_number": 5.28, "oxygen_bond_angstrom": 1.953, "share_of_its_oxygens_on_Si": 0.11, "share_of_its_oxygens_on_Hf": 0.63}, "Zr": {"effective_coordination_number": 4.83, "oxygen_bond_angstrom": 2.035, "share_of_its_oxygens_on_Si": 0.36, "share_of_its_oxygens_on_Hf": 0.55}}, "Si_O_Si_bridges": 44, "oxygens_on_one_Si": 8, "O_O_bonds": 0}, "structure_from_the_learned_potentials": {"cell_angstrom": [10.5, 10.5, 29.0], "elements": "O O O Si O Si O Si O O O Si Si O Si O Si O O Si O O O Si Si O O O Si Si O Si O Si O Si O Si O Si O O Si O Si O O O O Si O O O O O O O O O O Si O Si O Si O O O O O Si O Hf Hf O Hf O O O O O O Hf O Hf Hf O Hf O Hf O O O O O Hf Hf Hf O O Hf O Hf O O O O Hf Hf O O O Hf O O O Hf O O Hf O O O Hf O O O O O O Hf O Hf O O O Hf O O Hf O O Hf O Zr O O O O Ta O O O Ta O Ta O O O Ta Zr O O O O O O Ta O O Ta", "tags": "111010011010001111101001000000111001010101100100101101010011110010001110222112122122121111221112111212121121212122121122212221212111212212121221111111111111111111111111111", "positions_angstrom": [[2.705, 5.727, 9.735], [2.6, 0.796, 11.673], [4.8, 0.669, 9.755], [3.048, 6.274, 8.248], [5.937, 6.026, 9.753], [3.704, 4.766, 5.783], [3.866, 1.414, 7.293], [2.869, 9.813, 11.147], [1.6, 9.047, 11.924], [5.513, 8.206, 5.168], [6.876, 4.828, 11.967], [8.765, 9.824, 6.101], [5.03, 0.634, 8.11], [2.208, 0.648, 5.344], [0.586, 2.305, 15.082], [6.647, 10.256, 11.404], [5.65, 7.291, 8.766], [9.843, 8.301, 12.365], [8.99, 1.738, 9.423], [8.962, 6.721, 6.292], [1.816, 6.08, 12.184], [8.94, 5.704, 7.572], [10.147, 10.12, 5.256], [2.929, 5.325, 11.296], [7.987, 1.631, 8.087], [7.657, 6.452, 5.322], [0.04, 3.918, 8.729], [5.44, 9.821, 7.219], [5.764, 9.775, 5.612], [8.961, 4.293, 8.368], [4.264, 9.05, 11.478], [5.867, 8.853, 11.149], [1.052, 1.376, 8.768], [3.611, 1.467, 5.693], [2.461, 5.691, 5.18], [5.919, 6.021, 11.381], [8.666, 0.412, 7.291], [10.138, 2.035, 12.207], [1.766, 6.825, 7.427], [1.139, 10.257, 8.896], [6.324, 6.992, 7.366], [8.221, 4.312, 9.836], [5.748, 1.088, 11.062], [6.371, 1.542, 8.16], [6.106, 6.777, 5.76], [9.954, 0.432, 12.169], [8.414, 3.063, 7.438], [5.112, 5.533, 5.357], [2.53, 9.741, 9.553], [1.471, 6.856, 5.818], [6.153, 8.592, 9.567], [10.488, 9.678, 9.925], [4.819, 0.511, 5.016], [4.926, 1.296, 12.442], [8.879, 8.308, 6.697], [6.604, 2.431, 10.801], [3.632, 4.993, 7.403], [3.628, 3.132, 5.37], [2.858, 3.745, 11.56], [0.433, 2.611, 10.95], [10.496, 9.511, 11.559], [10.069, 6.031, 14.308], [1.202, 9.896, 5.763], [1.726, 8.403, 5.283], [7.664, 3.597, 11.197], [1.096, 9.805, 7.367], [4.09, 7.516, 8.446], [7.354, 10.024, 5.284], [4.583, 3.357, 13.75], [4.397, 5.808, 11.836], [0.024, 2.422, 9.411], [10.402, 6.494, 5.55], [3.978, 9.507, 23.55], [9.234, 9.502, 23.562], [5.124, 0.754, 23.984], [2.889, 9.608, 19.777], [9.327, 4.342, 19.857], [0.198, 2.502, 22.165], [7.642, 7.372, 15.402], [5.45, 6.006, 22.165], [5.12, 4.256, 23.979], [5.202, 8.187, 16.406], [3.974, 6.003, 23.549], [7.98, 2.502, 21.979], [3.061, 2.302, 12.865], [1.315, 0.754, 22.447], [1.502, 4.156, 20.341], [3.396, 7.383, 16.26], [6.371, 7.507, 11.916], [7.978, 6.008, 19.917], [0.201, 9.503, 22.167], [7.976, 6.005, 21.978], [7.411, 4.891, 15.676], [7.107, 3.263, 18.053], [6.731, 7.596, 20.331], [1.31, 7.752, 22.443], [5.337, 4.416, 18.457], [5.59, 0.605, 18.623], [4.494, 9.469, 18.54], [2.684, 0.758, 23.922], [0.403, 4.065, 18.588], [10.377, 7.748, 23.977], [2.825, 6.052, 19.824], [5.12, 7.754, 23.98], [6.428, 10.029, 14.561], [6.988, 1.028, 20.012], [7.938, 0.754, 23.94], [5.416, 4.605, 14.95], [3.975, 2.503, 23.552], [5.123, 1.043, 16.58], [2.723, 6.0, 21.96], [7.908, 1.19, 16.762], [1.312, 4.252, 22.444], [2.729, 9.514, 21.962], [1.45, 7.883, 20.245], [5.455, 9.506, 22.17], [8.094, 2.694, 19.822], [4.023, 4.418, 19.961], [2.681, 4.255, 23.918], [9.232, 2.499, 23.561], [0.195, 6.001, 22.162], [6.708, 6.019, 18.295], [7.935, 7.754, 23.935], [6.566, 4.254, 22.461], [10.377, 4.25, 23.979], [9.591, 2.876, 15.186], [2.728, 2.501, 21.961], [10.06, 7.284, 16.831], [2.681, 7.756, 23.912], [2.696, 0.63, 17.738], [5.526, 7.752, 18.74], [6.741, 4.207, 20.306], [9.23, 6.0, 23.561], [9.475, 4.628, 17.047], [7.934, 4.253, 23.935], [7.984, 9.511, 21.979], [2.969, 2.358, 19.928], [10.382, 0.751, 23.982], [3.995, 7.688, 20.126], [6.57, 0.755, 22.464], [6.877, 9.359, 17.921], [5.454, 2.504, 22.171], [6.565, 7.755, 22.462], [8.886, 9.552, 16.073], [0.895, 7.312, 13.349], [4.21, 0.682, 20.216], [3.401, 1.334, 14.791], [1.663, 0.775, 20.299], [1.834, 3.077, 15.672], [8.098, 3.1, 16.381], [9.478, 7.143, 19.465], [1.267, 5.901, 18.406], [4.19, 6.076, 15.016], [9.032, 6.113, 15.813], [4.114, 6.204, 18.022], [6.985, 9.01, 16.023], [0.786, 2.262, 13.423], [10.32, 9.685, 18.408], [2.215, 8.304, 17.806], [9.647, 0.383, 17.129], [5.466, 1.278, 14.578], [2.102, 3.044, 18.151], [6.796, 2.707, 14.995], [0.465, 0.866, 15.867], [4.625, 3.834, 16.567], [8.752, 2.91, 12.233], [2.037, 7.826, 14.851], [0.432, 7.826, 18.491], [9.632, 2.178, 18.289], [4.549, 2.424, 18.526], [3.284, 2.028, 16.774]]}, "structure_after_r2SCAN": {"cell_angstrom": [10.5, 10.5, 29.0], "elements": "O O O Si O Si O Si O O O Si Si O Si O Si O O Si O O O Si Si O O O Si Si O Si O Si O Si O Si O Si O O Si O Si O O O O Si O O O O O O O O O O Si O Si O Si O O O O O Si O Hf Hf O Hf O O O O O O Hf O Hf Hf O Hf O Hf O O O O O Hf Hf Hf O O Hf O Hf O O O O Hf Hf O O O Hf O O O Hf O O Hf O O O Hf O O O O O O Hf O Hf O O O Hf O O Hf O O Hf O Zr O O O O Ta O O O Ta O Ta O O O Ta Zr O O O O O O Ta O O Ta", "tags": "111010011010001111101001000000111001010101100100101101010011110010001110222112122122121111221112111212121121212122121122212221212111212212121221111111111111111111111111111", "positions_angstrom": [[2.647, 5.795, 9.727], [2.45, 0.797, 11.677], [4.734, 0.702, 9.732], [3.048, 6.274, 8.248], [5.907, 6.065, 9.75], [3.704, 4.766, 5.783], [3.866, 1.414, 7.293], [2.746, 9.819, 11.166], [1.446, 9.055, 11.876], [5.513, 8.206, 5.168], [6.796, 4.877, 11.932], [8.765, 9.824, 6.101], [5.03, 0.634, 8.11], [2.208, 0.648, 5.344], [0.278, 2.594, 15.026], [6.485, 10.331, 11.455], [5.649, 7.331, 8.766], [9.654, 8.318, 12.195], [8.978, 1.74, 9.418], [8.962, 6.721, 6.292], [1.709, 6.103, 12.183], [8.94, 5.704, 7.572], [10.147, 10.12, 5.256], [2.831, 5.379, 11.285], [7.987, 1.631, 8.087], [7.657, 6.452, 5.322], [0.04, 3.918, 8.729], [5.44, 9.821, 7.219], [5.764, 9.775, 5.612], [8.961, 4.293, 8.368], [4.15, 9.073, 11.489], [5.758, 8.91, 11.172], [1.051, 1.4, 8.75], [3.611, 1.467, 5.693], [2.461, 5.691, 5.18], [5.837, 6.072, 11.371], [8.666, 0.412, 7.291], [9.982, 2.05, 12.162], [1.766, 6.825, 7.427], [1.112, 10.28, 8.883], [6.324, 6.992, 7.366], [8.183, 4.328, 9.81], [5.61, 1.169, 11.07], [6.371, 1.542, 8.16], [6.106, 6.777, 5.76], [9.826, 0.448, 12.119], [8.414, 3.063, 7.438], [5.112, 5.533, 5.357], [2.474, 9.739, 9.56], [1.471, 6.856, 5.818], [6.1, 8.642, 9.59], [10.408, 9.731, 9.851], [4.819, 0.511, 5.016], [4.743, 1.487, 12.391], [8.879, 8.308, 6.697], [6.496, 2.484, 10.746], [3.632, 4.993, 7.403], [3.628, 3.132, 5.37], [2.72, 3.794, 11.441], [0.364, 2.603, 10.95], [10.361, 9.542, 11.476], [9.728, 6.233, 14.203], [1.202, 9.896, 5.763], [1.726, 8.403, 5.283], [7.554, 3.643, 11.153], [1.096, 9.805, 7.367], [4.09, 7.516, 8.446], [7.354, 10.024, 5.284], [4.25, 3.558, 13.707], [4.315, 5.835, 11.826], [0.011, 2.422, 9.403], [10.402, 6.494, 5.55], [3.546, 9.925, 23.441], [8.803, 9.92, 23.453], [4.693, 1.172, 23.875], [2.478, 10.024, 19.674], [8.923, 4.741, 19.763], [-0.234, 2.92, 22.057], [7.303, 7.747, 15.307], [5.018, 6.424, 22.056], [4.689, 4.674, 23.87], [4.841, 8.567, 16.318], [3.542, 6.421, 23.441], [7.549, 2.92, 21.87], [2.816, 2.391, 12.794], [0.884, 1.172, 22.339], [1.101, 4.555, 20.232], [3.073, 7.702, 16.168], [6.259, 7.554, 11.929], [7.578, 6.419, 19.817], [-0.231, 9.921, 22.058], [7.544, 6.423, 21.87], [7.05, 5.25, 15.566], [6.732, 3.63, 17.94], [6.336, 8.002, 20.222], [0.879, 8.17, 22.335], [4.96, 4.803, 18.359], [5.203, 0.99, 18.567], [4.11, 9.86, 18.469], [2.253, 1.176, 23.814], [0.008, 4.447, 18.51], [9.946, 8.166, 23.868], [2.428, 6.448, 19.726], [4.688, 8.172, 23.872], [6.13, 10.362, 14.488], [6.588, 1.441, 19.932], [7.507, 1.172, 23.832], [5.074, 4.913, 14.824], [3.543, 2.921, 23.443], [4.805, 1.423, 16.539], [2.292, 6.418, 21.852], [7.574, 1.548, 16.645], [0.88, 4.67, 22.336], [2.298, 9.932, 21.854], [1.038, 8.271, 20.12], [5.024, 9.925, 22.062], [7.693, 3.104, 19.738], [3.626, 4.819, 19.85], [2.249, 4.673, 23.81], [8.801, 2.917, 23.453], [-0.236, 6.419, 22.053], [6.32, 6.41, 18.188], [7.503, 8.172, 23.827], [6.134, 4.672, 22.352], [9.946, 4.669, 23.871], [9.306, 3.214, 15.125], [2.296, 2.919, 21.852], [9.74, 7.632, 16.66], [2.25, 8.174, 23.804], [2.346, 0.992, 17.642], [5.123, 8.143, 18.655], [6.33, 4.612, 20.182], [8.798, 6.418, 23.452], [9.086, 5.002, 16.959], [7.503, 4.671, 23.826], [7.553, 9.929, 21.871], [2.565, 2.771, 19.835], [9.95, 1.169, 23.874], [3.592, 8.072, 20.024], [6.138, 1.173, 22.356], [6.502, 9.748, 17.855], [5.023, 2.922, 22.063], [6.133, 8.173, 22.353], [8.562, 9.895, 16.036], [0.664, 7.353, 13.26], [3.798, 1.089, 20.124], [3.099, 1.57, 14.737], [1.25, 1.198, 20.173], [1.542, 3.398, 15.542], [7.773, 3.466, 16.301], [9.073, 7.514, 19.274], [0.88, 6.269, 18.292], [3.88, 6.411, 14.906], [8.674, 6.462, 15.688], [3.722, 6.571, 17.913], [6.658, 9.375, 15.971], [0.545, 2.367, 13.398], [9.997, 10.057, 18.353], [1.862, 8.655, 17.68], [9.311, 0.742, 17.077], [5.184, 1.61, 14.571], [1.703, 3.42, 18.037], [6.504, 3.07, 14.886], [0.154, 1.178, 15.83], [4.291, 4.188, 16.454], [8.619, 2.931, 12.175], [1.666, 8.052, 14.754], [0.069, 8.185, 18.348], [9.242, 2.567, 18.188], [4.152, 2.815, 18.436], [2.938, 2.391, 16.698]]}, "run_times": ["melt and quench of 2 cells with the learned potential PET-MAD, 64 runs (171 atoms): 2,105 to 7,622 s each on 4 vCPUs (AMD EPYC, Intel Xeon).", "r²SCAN relaxation, 127 runs (171 atoms): 131 to 678 s each on 16 vCPUs (AMD EPYC, Intel Xeon).", "HSE06 single point, 4 runs (171 atoms): 549 to 724 s each on 16 vCPUs (AMD EPYC)."]}